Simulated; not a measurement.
{"formula": "Sr3Ta6Si4O26", "space_group": "P-62m", "property": "point defect", "of": {"defect": "Ta vacancy"}, "method": {"name": "HSE06 supercell at one k-point, with the atoms held where r²SCAN left them after a search in PBEsol, and corrected for its size", "program": "VASP 6.6.1, with our DFT code for the band gap and the permittivities, and pydefect 0.10.1 for the correction"}, "notes": ["Charges from +3 to −5 were calculated, in a supercell of 117 atoms whose images lie 11.7 Å apart. There, at one mean-value k-point, away from Γ, VASP relaxed 81 defect structures with PBEsol, and then, with r²SCAN, the best at each charge that the defect held. A relaxation stops, often at its first step in the second functional, once it is predicted to gain under 4 meV more in the first or 8 meV in the second, and that gain is counted. One that runs out of steps may have up to 50 meV left. The size correction (after Kumagai and Oba) uses a static permittivity of 30 to 71 by axis.", "Only the nearest neighbours are listed, so longer bonds may be left out.", "The remaining notes are on the crystal's structure and ground state.", "In a wide-gap oxide of Ti, V, Nb, Ta, Mo or W, the gap in r²SCAN is typically 0 to 15% below the measured edge of absorption, by our tests."], "caution": "Some of these results are doubtful; see the notes after them.", "structure": {"cell": {"a": 8.932, "c": 7.633}, "sites": [["Sr", "3f", 0.3993, 0, 0], ["Ta", "6i", 0.7616, 0, 0.255], ["Si", "4h", "1/3", "2/3", 0.2891], ["O", "2d", "1/3", "2/3", 0.5], ["O", "3f", 0.7848, 0, 0], ["O", "3g", 0.713, 0, 0.5], ["O", "6i", 0.187, 0, 0.2713], ["O", "12l", 0.1774, 0.6868, 0.2061]], "relaxed_in": "r²SCAN", "starting_structure": "a measured one from the Crystallography Open Database"}, "values": {"host_band_gap_eV": 4.71, "stable_charges": null, "transition_levels": [{"charges": "+3/+2", "above_valence_band_eV": 0.94, "below_conduction_band_eV": 3.77}, {"charges": "+2/0", "above_valence_band_eV": null, "below_conduction_band_eV": null}, {"charges": "0/-5", "above_valence_band_eV": 2.31, "below_conduction_band_eV": 2.4}]}, "ground_state": {"method": "r²SCAN", "program": "our DFT code", "energy_above_hull_meV_per_atom": 5, "magnetic_order": "none"}, "notes_on_the_results": {"notes": ["VASP then ran HSE06 on nine of the defect's structures and on the perfect cell, with the atoms held. Those are the states that were stable in r²SCAN or might become so, and the hybrid hasn't tested any other charge. The valence-band top is the perfect cell's highest level, moved by r²SCAN's step from its k-point to the true top, and the gap of 4.7 eV is HSE06's by our DFT code. These values leave out spin–orbit coupling, which narrows the ground state's gap by 0.04 eV.", "At a charge of +1 its lowest structure was run only without spin, between two states that have spin. So a lower state there may have been missed, and the level that skips it isn't settled.", "A hybrid can put a charge's structures and spins in another order than r²SCAN does, and tends to favour bonds between anions. So any other one that r²SCAN had relaxed was to be repeated too, if by r²SCAN's differences of energy it would come within 0.2 eV of being stable in HSE06, or within 0.8 eV where it has more such bonds than r²SCAN's choice. That added five runs, at a charge of +3, +1, 0 and −1. For the charge of +3, a state with one more such bond and no unpaired electron lies 0.25 eV below the first one that HSE06 ran, and takes its place. r²SCAN had put it 0.21 eV above its own choice. For the charge of +1, a state with one more such bond and no unpaired electron lies 0.11 eV below the first one that HSE06 ran, and takes its place. r²SCAN had put it about as low as its own choice.", "As the Fermi level rises through the gap, the defect's charge seems to go from +3 to +2, then 0, then −5. (+3/+2) lies 0.94 eV above the valence-band top and 3.77 eV below the conduction-band bottom. (+2/0) isn't settled, and came out 1.78 eV above the valence-band top and 2.93 eV below the conduction-band bottom. It takes more than one electron at once (negative U), and there the charge +1 lies 0.63 eV higher. (0/−5) lies 2.31 eV above the valence-band top and 2.40 eV below the conduction-band bottom. It takes more than one electron at once (negative U), and there the charge −1 lies 0.05 eV higher, −2 lies 0.09 eV higher, −3 lies 0.11 eV higher and −4 lies 0.57 eV higher.", "Counting from the valence-band top, the study from r²SCAN's energies, in the same gap, has (+3/+2) at 1.06 eV; (+2/0) at 1.67 eV; (0/−5) at 2.24 eV.", "At a charge of −5, its 6 nearest O (at first 1.92 to 2.04 Å away) move by up to 0.6 Å outwards and 0.1 Å inwards. At a charge of 0, with one unpaired electron and 81% of the atoms' spin on two O, one O atom nearby moves 3.0 Å, into the empty site, and then has 2 O at 1.31 to 1.41 Å. At a charge of +2, with one unpaired electron and 89% of the atoms' spin on two O, one O atom nearby moves 2.5 Å, into the empty site, and then has 1 O at 1.41 Å, while one other O atom moves 1.4 Å, and 5 atoms have between them formed 3 O–O bonds of 1.31 to 1.48 Å. At a charge of +3, one O atom nearby moves 2.2 Å, into the empty site, and then has 2 O at 1.40 to 1.49 Å, while 2 other O atoms move 1.3 to 1.4 Å, and 6 atoms have between them formed 4 O–O bonds of 1.40 to 1.49 Å.", "At a charge of −1, HSE06 leaves a force of 2.3 eV/Å, net of any in the perfect cell, on an atom of a localised state that misses being stable by 0.05 eV, so that state might gain up to some tenths of an eV by relaxing.", "At a charge of −1 at least one starting structure didn't settle, or rearranged the whole cell, and is left out. At a charge of −3 or above, the vacancy's holes can bond the anions around it in many ways. So further starting structures brought those anions together, or moved one towards the empty site. The most promising new structures, if any, were also relaxed in r²SCAN, and count where it finds them clearly lower. A still lower one isn't ruled out. At a charge of −5 the correction for the cell's size is 1.9 eV. It takes the charge as a point, and hasn't been tested here at so high a charge, so what rests on that state is less sure than usual.", "The study in r²SCAN has these doubts, which the hybrid hasn't tested. With the Fermi level at the valence-band top, Si on Ta's site and a distant vacancy of Si together may cost less, so there this vacancy may turn into such a pair.", "In the study in r²SCAN, the last hole at a charge of +3 is bound hardly more deeply, if at all, than one that traps itself in the perfect crystal, which gains 1.05 eV with its self-interaction avoided. So it may belong or pass to the host, and that charge may not be stable. In such a compound of Ta, HSE06's gap may be too wide as well as too narrow, and the levels' depths err with it."], "on_the_method": {"known_error": "This sort of defect wasn't checked systematically, but donors' levels deeper than 0.1 eV were 0.3 eV from measured ones on average, and anion vacancies' 0.5 eV."}}, "run_times": {"this_property": ["Our DFT code, HSE06 single point (39 atoms, 3×3×3 k-mesh): 2.5 min on 16 vCPUs (AMD EPYC).", "Our DFT code, r²SCAN single point with band energies (39 atoms, 4×4×4 k-mesh, bands at 4 k-points): 16 s on 16 vCPUs (AMD EPYC).", "Our DFT code, r²SCAN DFPT Γ-point phonons, permittivity and Born charges with their ground state (39 atoms, 3×3×3 k-mesh, further k-points of its own for the field's response): 2.7 min on 16 vCPUs (AMD EPYC).", "pydefect, finite-size charge corrections, 105 runs: 2 to 4 s each on 4 vCPUs (AMD EPYC), summing to 5.4 min.", "Its runs, timed or not, include those on the perfect crystal, and the semilocal search for the defect's structures."]}}